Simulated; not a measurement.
{"series": "decomposition of an adsorbed fragment, as the crystal changes (reaction: AsH₂* → AsH* + H*; face: (001)-2×1; cover of the other sites: none; other atom's group: H; strain: that of growth on Si; at the two atoms of one dimer (Si–AsH₂ and Si–H))", "what_changes": "the crystal", "about": "These values are gathered from the members' own records, and the series may have further members that aren't given here. A pair of members is compared in the methods that have both. The methods disagree on it if two put it in opposite orders, each by more than any stated margin, and it's otherwise too close to tell if one is within that margin. Signs are counted likewise. A percentage is null where the mean size is within the margin. Agreement between methods doesn't show that they're right.", "quantities": [{"quantity": "the barrier from the lowest earlier minimum on the surface to the saddle, in eV", "methods_and_checks": ["Plane-wave PAW DFT on slabs in the DFT code, with no zero-point terms. A learned potential proposed the structures, r²SCAN+rVV10 converged them, and any other method is a single point on those. This sort of step missed our check against measurements. Against a barrier that we estimated from the measured lifetime of SiH₃ on Si(001) and an assumed prefactor, with zero-point terms added and the lowest of our mechanisms, r²SCAN+rVV10 was 0.34 eV too low (36% of its size). On the same structures the error was 0.34 eV (37%) in HSE06-D3(BJ), 0.53 eV (56%) in rev-vdW-DF2, 0.40 eV (43%) in RPBE. RPBE has no dispersion term, so can put a state that dispersion binds, as it does a large adsorbed molecule, far too high. The methods' agreement is therefore also counted without it."], "members": [{"member": "Si", "note": "Its own record lists a doubt. In one of its states a bare dimer is flat, and the methods disagree on what that costs.", "r²SCAN+rVV10": 0.64, "HSE06-D3(BJ)": 0.84, "rev-vdW-DF2": 0.89, "RPBE": 0.94}, {"member": "Si₀.₅Ge₀.₅", "note": "Its own record lists a doubt. In one of its states a bare dimer is flat, and the methods disagree on what that costs.", "r²SCAN+rVV10": 0.56, "HSE06-D3(BJ)": 0.71, "rev-vdW-DF2": 0.65, "RPBE": 0.67}], "agreement": {"margin": 0.03, "all methods but RPBE": {"on_each_member's_sign": {"agree": 2, "disagree": 0}, "on_each_pair's_order": {"agree": 1, "disagree": 0}}, "all methods": {"on_each_member's_sign": {"agree": 2, "disagree": 0}, "on_each_pair's_order": {"agree": 1, "disagree": 0}}, "HSE06-D3(BJ) against r²SCAN+rVV10": {"on_each_member's_sign": {"agree": 2, "disagree": 0}, "on_each_pair's_order": {"agree": 1, "disagree": 0}, "mean_difference": 0.175, "mean_absolute_difference_as_percent_of_the_mean_size": 29.2, "mean_absolute_difference_in_changes_between_members_as_percent_of_their_mean_size": 62.5}, "rev-vdW-DF2 against r²SCAN+rVV10": {"on_each_member's_sign": {"agree": 2, "disagree": 0}, "on_each_pair's_order": {"agree": 1, "disagree": 0}, "mean_difference": 0.17, "mean_absolute_difference_as_percent_of_the_mean_size": 28.3, "mean_absolute_difference_in_changes_between_members_as_percent_of_their_mean_size": 200.0}, "RPBE against r²SCAN+rVV10": {"on_each_member's_sign": {"agree": 2, "disagree": 0}, "on_each_pair's_order": {"agree": 1, "disagree": 0}, "mean_difference": 0.205, "mean_absolute_difference_as_percent_of_the_mean_size": 34.2, "mean_absolute_difference_in_changes_between_members_as_percent_of_their_mean_size": 237.5}}}, {"quantity": "the largest rise on the whole way from the reactants to the products, any desorption included, in eV", "methods_and_checks": ["Plane-wave PAW DFT on slabs in the DFT code, with no zero-point terms. A learned potential proposed the structures, r²SCAN+rVV10 converged them, and any other method is a single point on those. This sort of step missed our check against measurements. Against a barrier that we estimated from the measured lifetime of SiH₃ on Si(001) and an assumed prefactor, with zero-point terms added and the lowest of our mechanisms, r²SCAN+rVV10 was 0.34 eV too low (36% of its size). On the same structures the error was 0.34 eV (37%) in HSE06-D3(BJ), 0.53 eV (56%) in rev-vdW-DF2, 0.40 eV (43%) in RPBE. RPBE has no dispersion term, so can put a state that dispersion binds, as it does a large adsorbed molecule, far too high. The methods' agreement is therefore also counted without it."], "members": [{"member": "Si", "note": "Its own record lists a doubt. In one of its states a bare dimer is flat, and the methods disagree on what that costs.", "r²SCAN+rVV10": 0.64, "HSE06-D3(BJ)": 0.84, "rev-vdW-DF2": 0.89, "RPBE": 0.94}, {"member": "Si₀.₅Ge₀.₅", "note": "Its own record lists a doubt. In one of its states a bare dimer is flat, and the methods disagree on what that costs.", "r²SCAN+rVV10": 0.56, "HSE06-D3(BJ)": 0.71, "rev-vdW-DF2": 0.65, "RPBE": 0.67}], "agreement": {"margin": 0.03, "all methods but RPBE": {"on_each_member's_sign": {"agree": 2, "disagree": 0}, "on_each_pair's_order": {"agree": 1, "disagree": 0}}, "all methods": {"on_each_member's_sign": {"agree": 2, "disagree": 0}, "on_each_pair's_order": {"agree": 1, "disagree": 0}}, "HSE06-D3(BJ) against r²SCAN+rVV10": {"on_each_member's_sign": {"agree": 2, "disagree": 0}, "on_each_pair's_order": {"agree": 1, "disagree": 0}, "mean_difference": 0.175, "mean_absolute_difference_as_percent_of_the_mean_size": 29.2, "mean_absolute_difference_in_changes_between_members_as_percent_of_their_mean_size": 62.5}, "rev-vdW-DF2 against r²SCAN+rVV10": {"on_each_member's_sign": {"agree": 2, "disagree": 0}, "on_each_pair's_order": {"agree": 1, "disagree": 0}, "mean_difference": 0.17, "mean_absolute_difference_as_percent_of_the_mean_size": 28.3, "mean_absolute_difference_in_changes_between_members_as_percent_of_their_mean_size": 200.0}, "RPBE against r²SCAN+rVV10": {"on_each_member's_sign": {"agree": 2, "disagree": 0}, "on_each_pair's_order": {"agree": 1, "disagree": 0}, "mean_difference": 0.205, "mean_absolute_difference_as_percent_of_the_mean_size": 34.2, "mean_absolute_difference_in_changes_between_members_as_percent_of_their_mean_size": 237.5}}}, {"quantity": "the reaction energy, in eV", "methods_and_checks": ["Plane-wave PAW DFT on slabs in the DFT code, with no zero-point terms. A learned potential proposed the structures, r²SCAN+rVV10 converged them, and any other method is a single point on those. This sort of step missed our check against measurements. Against a barrier that we estimated from the measured lifetime of SiH₃ on Si(001) and an assumed prefactor, with zero-point terms added and the lowest of our mechanisms, r²SCAN+rVV10 was 0.34 eV too low (36% of its size). On the same structures the error was 0.34 eV (37%) in HSE06-D3(BJ), 0.53 eV (56%) in rev-vdW-DF2, 0.40 eV (43%) in RPBE. RPBE has no dispersion term, so can put a state that dispersion binds, as it does a large adsorbed molecule, far too high. The methods' agreement is therefore also counted without it."], "members": [{"member": "Si", "note": "Its own record lists a doubt. In one of its states a bare dimer is flat, and the methods disagree on what that costs.", "r²SCAN+rVV10": -0.9, "HSE06-D3(BJ)": -0.82, "rev-vdW-DF2": -0.81, "RPBE": -0.76}, {"member": "Si₀.₅Ge₀.₅", "note": "Its own record lists a doubt. In one of its states a bare dimer is flat, and the methods disagree on what that costs.", "r²SCAN+rVV10": -0.7, "HSE06-D3(BJ)": -0.63, "rev-vdW-DF2": -0.59, "RPBE": -0.55}], "agreement": {"margin": 0.03, "all methods but RPBE": {"on_each_member's_sign": {"agree": 2, "disagree": 0}, "on_each_pair's_order": {"agree": 1, "disagree": 0}}, "all methods": {"on_each_member's_sign": {"agree": 2, "disagree": 0}, "on_each_pair's_order": {"agree": 1, "disagree": 0}}, "HSE06-D3(BJ) against r²SCAN+rVV10": {"on_each_member's_sign": {"agree": 2, "disagree": 0}, "on_each_pair's_order": {"agree": 1, "disagree": 0}, "mean_difference": 0.075, "mean_absolute_difference_as_percent_of_the_mean_size": 9.4, "mean_absolute_difference_in_changes_between_members_as_percent_of_their_mean_size": 5.0}, "rev-vdW-DF2 against r²SCAN+rVV10": {"on_each_member's_sign": {"agree": 2, "disagree": 0}, "on_each_pair's_order": {"agree": 1, "disagree": 0}, "mean_difference": 0.1, "mean_absolute_difference_as_percent_of_the_mean_size": 12.5, "mean_absolute_difference_in_changes_between_members_as_percent_of_their_mean_size": 10.0}, "RPBE against r²SCAN+rVV10": {"on_each_member's_sign": {"agree": 2, "disagree": 0}, "on_each_pair's_order": {"agree": 1, "disagree": 0}, "mean_difference": 0.145, "mean_absolute_difference_as_percent_of_the_mean_size": 18.1, "mean_absolute_difference_in_changes_between_members_as_percent_of_their_mean_size": 5.0}}}]}